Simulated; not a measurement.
{"series": "Capture at the (-2/-3) level of Ge on a cation's site, in several hosts", "what_changes": "the host", "about": "These values are gathered from the members' own records, and the series may have further members that aren't given here. A pair of members is compared in the methods that have both. The methods disagree on it if two put it in opposite orders, each by more than any stated margin, and it's otherwise too close to tell if one is within that margin. Signs are counted likewise. A percentage is null where the mean size is within the margin. Agreement between methods doesn't show that they're right.", "quantities": [{"quantity": "the level above the valence band, in eV", "methods_and_checks": ["DFT, in supercells of 120 to 224 sites, with the screened hybrid HSE06, r²SCAN with 1/ε∞ of exact exchange (DD-r²SCAN), the middle-range hybrid HISS and plain r²SCAN. Each has its own band edges and its own curves, along the line between the two charges' minima. A small v is a vacancy. HSE06's levels passed their lab check, missing 55 measured ones, mostly in Si, Ge and GaN, by 0.13 eV on average (10% of the gap), while HISS's and r²SCAN's failed it. HSE06's differences within a host missed by 0.14 eV, nearly their own mean size, its only three in oxides were about 0.4 eV too shallow, and no gate oxide or silicon nitride was checked."], "members": [{"member": "Ge_La in hexagonal La₂O₃", "note": "-2 is never the stable charge. Its own record has further notes. In Ge_La(-3), Ge has left its site.", "HSE06": 4.17, "DD-r²SCAN": 4.71, "HISS": 4.8, "r²SCAN": 3.47}, {"member": "Ge_Y in bixbyite Y₂O₃", "note": "It lies on site 2 of Y's 2 kinds (6 O at a mean 2.28 Å in the crystal).", "HSE06": 5.28, "DD-r²SCAN": 6.12, "HISS": 6.0, "r²SCAN": 4.54}, {"member": "Ge_Al in α-Al₂O₃", "note": "-2 is never the stable charge.", "HSE06": 7.75, "DD-r²SCAN": 8.88, "HISS": 8.42, "r²SCAN": 7.04}], "agreement": {"margin": 0.03, "all methods": {"on_each_member's_sign": {"agree": 3, "disagree": 0}, "on_each_pair's_order": {"agree": 3, "disagree": 0}}, "DD-r²SCAN against HSE06": {"on_each_member's_sign": {"agree": 3, "disagree": 0}, "on_each_pair's_order": {"agree": 3, "disagree": 0}, "mean_difference": 0.837, "mean_absolute_difference_as_percent_of_the_mean_size": 14.6, "mean_absolute_difference_in_changes_between_members_as_percent_of_their_mean_size": 16.5}, "HISS against HSE06": {"on_each_member's_sign": {"agree": 3, "disagree": 0}, "on_each_pair's_order": {"agree": 3, "disagree": 0}, "mean_difference": 0.673, "mean_absolute_difference_as_percent_of_the_mean_size": 11.7, "mean_absolute_difference_in_changes_between_members_as_percent_of_their_mean_size": 2.5}, "r²SCAN against HSE06": {"on_each_member's_sign": {"agree": 3, "disagree": 0}, "on_each_pair's_order": {"agree": 3, "disagree": 0}, "mean_difference": -0.717, "mean_absolute_difference_as_percent_of_the_mean_size": 12.5, "mean_absolute_difference_in_changes_between_members_as_percent_of_their_mean_size": 1.1}}}, {"quantity": "the mean of the two charges' relaxation energies, in eV", "methods_and_checks": ["DFT, in supercells of 120 to 224 sites, with the screened hybrid HSE06, r²SCAN with 1/ε∞ of exact exchange (DD-r²SCAN), the middle-range hybrid HISS and plain r²SCAN. Each has its own band edges and its own curves, along the line between the two charges' minima. A small v is a vacancy. These missed their lab check: 20 in HSE06, mostly in GaN, were too large by 0.17 eV on average (53% of their mean), as an offset and not a factor, though changes within a host were good to 28%."], "members": [{"member": "Ge_La in hexagonal La₂O₃", "note": "-2 is never the stable charge. Its own record has further notes. In Ge_La(-3), Ge has left its site.", "HSE06": 0.93, "DD-r²SCAN": 0.94, "HISS": 0.97, "r²SCAN": 0.86}, {"member": "Ge_Y in bixbyite Y₂O₃", "note": "It lies on site 2 of Y's 2 kinds (6 O at a mean 2.28 Å in the crystal).", "HSE06": 0.91, "DD-r²SCAN": 0.94, "HISS": 0.96, "r²SCAN": 0.85}, {"member": "Ge_Al in α-Al₂O₃", "note": "-2 is never the stable charge.", "HSE06": 1.64, "DD-r²SCAN": 1.78, "HISS": 1.81, "r²SCAN": 1.55}], "agreement": {"margin": 0.03, "all methods": {"on_each_member's_sign": {"agree": 3, "disagree": 0}, "on_each_pair's_order": {"agree": 2, "disagree": 0, "too_close_to_tell": 1}}, "DD-r²SCAN against HSE06": {"on_each_member's_sign": {"agree": 3, "disagree": 0}, "on_each_pair's_order": {"agree": 2, "disagree": 0, "too_close_to_tell": 1}, "mean_difference": 0.06, "mean_absolute_difference_as_percent_of_the_mean_size": 5.2, "mean_absolute_difference_in_changes_between_members_as_percent_of_their_mean_size": 17.8}, "HISS against HSE06": {"on_each_member's_sign": {"agree": 3, "disagree": 0}, "on_each_pair's_order": {"agree": 2, "disagree": 0, "too_close_to_tell": 1}, "mean_difference": 0.0867, "mean_absolute_difference_as_percent_of_the_mean_size": 7.5, "mean_absolute_difference_in_changes_between_members_as_percent_of_their_mean_size": 17.8}, "r²SCAN against HSE06": {"on_each_member's_sign": {"agree": 3, "disagree": 0}, "on_each_pair's_order": {"agree": 2, "disagree": 0, "too_close_to_tell": 1}, "mean_difference": -0.0733, "mean_absolute_difference_as_percent_of_the_mean_size": 6.3, "mean_absolute_difference_in_changes_between_members_as_percent_of_their_mean_size": 4.1}}}, {"quantity": "the classical barrier to capturing an electron, in eV, where the level is in the gap and the curves give one under 2.5", "methods_and_checks": ["DFT, in supercells of 120 to 224 sites, with the screened hybrid HSE06, r²SCAN with 1/ε∞ of exact exchange (DD-r²SCAN), the middle-range hybrid HISS and plain r²SCAN. Each has its own band edges and its own curves, along the line between the two charges' minima. A small v is a vacancy. These missed their lab check: half of 16 in HSE06 were 0.12 to 2.3 eV where the measured activation energy is under 0.09, so a high one doesn't show that the real capture is slow."], "members": [{"member": "Ge_La in hexagonal La₂O₃", "note": "-2 is never the stable charge. Its own record has further notes. In Ge_La(-3), Ge has left its site.", "HSE06": 0.0, "DD-r²SCAN": 0.03, "HISS": 0.0, "r²SCAN": 0.0}, {"member": "Ge_Y in bixbyite Y₂O₃", "note": "It lies on site 2 of Y's 2 kinds (6 O at a mean 2.28 Å in the crystal).", "HSE06": 0.08, "DD-r²SCAN": 0.02, "HISS": 0.08}, {"member": "Ge_Al in α-Al₂O₃", "note": "-2 is never the stable charge.", "DD-r²SCAN": 0.07}]}]}